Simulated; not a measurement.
{"formula": "Mn3(PO4)2", "space_group": "P2_1/c", "property": "lattice thermal conductivity", "of": {"temperature_K": 300}, "method": {"name": "the phonons' Boltzmann equation with three-phonon, four-phonon and isotope scattering but none by spins, and wave-like tunnelling between branches, on forces from r²SCAN+U", "program": "The DFT code, phono3py 4.13 and FourPhonon 1.3, with our own scripts for the force constants", "known_error": "In our test of r²SCAN near 300 K on 7 crystals with such strongly damped phonons, it was typically a factor of 1.4 from the measured value, and mostly too low. None of those was a metal or a magnet, or held hydrogen."}, "notes": ["The conductivity is a mean over directions, for the perfect lattice as it is at 0 K, whether or not that survives to this temperature.", "The force constants were fitted to the forces in 70 randomly displaced supercells, with Born charges found by perturbation theory with PBEsol+U, on the crystal as relaxed in that, with a U of 3.9 eV on Mn.", "The forces are those of the ferrimagnetic state that was calculated, at 0 K. Heat that the spins carry is left out, and so is their scattering of phonons. That scattering would lower the lattice's part, above all where the spins are disordered. In our test at 300 K, MnF₂, MnO and MnTe, and NiO and Fe₂O₃ with a U, came out at 0.7 to 1.4 times their measured conductivities, but Cr₂O₃ at 3.4 times.", "The strongest bonds set the cubic forces' share, which says little of a loosely held atom.", "The carriers' medians are weighted by the heat that each mode carries, and that of the free path needn't be the product of the other two. These medians follow whichever modes still carry the heat, so more scattering can raise them.", "Branches are counted from the lowest at each wavevector.", "The phonons' mesh has 245 wavevectors, and a listed mode's share of the heat is that of all its equivalent wavevectors together. The modes nearest Γ also stand for the longer waves that the mesh misses, so their shares, and those of the lowest frequencies, depend on the mesh.", "Tunnelling between branches is in the conductivity, and is left out of the shares of the heat and of the medians.", "The grains' walls are taken to scatter every phonon. The values by axis within one grain have the bulk crystal's tunnelling.", "An element's sites are numbered in the order in which the structure lists them.", "The heat capacity and the diffusivity too are the vibrations' alone.", "Wavevectors q are in the reciprocal axes of the conventional cell.", "The remaining notes are on the crystal's structure and ground state.", "In our tests on oxides of divalent Mn or Ni, the gap in r²SCAN with a U was mostly too narrow, by up to 1.8 eV.", "r²SCAN+U can choose the wrong magnetic order, or give one to a crystal that really has none."], "caution": "Some of these results are doubtful; see the notes after them.", "structure": {"cell": {"a": 5.254, "b": 6.685, "c": 9.979, "beta": 116.33}, "sites": [["Mn", "2a", 0, 0, 0], ["Mn", "4e", 0.2848, 0.1574, 0.3732], ["P", "4e", 0.3438, 0.6665, 0.3067], ["O", "4e", 0.1319, 0.7089, 0.1434], ["O", "4e", 0.2371, 0.0151, 0.8626], ["O", "4e", 0.3573, 0.1281, 0.1829], ["O", "4e", 0.3679, 0.6562, 0.9108]], "relaxed_in": "r²SCAN+U (U = 1.7 eV on Mn)", "starting_structure": "a measured one from the Crystallography Open Database"}, "values": {"conductivity_W_per_m_K": 1.7, "conductivity_by_axis_W_per_m_K": {"a": 1.6, "b": 2.1, "c": 1.3}, "principal_conductivities_W_per_m_K": [1.3, 1.6, 2.1], "isotopically_pure_conductivity_W_per_m_K": 1.7, "conductivity_in_100_nm_grains_W_per_m_K": 1.6, "conductivity_by_axis_within_one_100_nm_grain_W_per_m_K": {"a": 1.4, "b": 2.0, "c": 1.2}, "frequency_below_which_heat_is_carried_in_100_nm_grains_cm-1": {"50%": 72, "90%": 252}, "percent_of_heat_by_the_lowest_three_branches_in_100_nm_grains": 53, "lattice_thermal_diffusivity_mm2_per_s": 0.72, "isochoric_heat_capacity_MJ_per_m3_K": 2.36, "heat_carriers": {"median_free_path_nm": 5.8, "median_speed_km_per_s": 2.6, "median_lifetime_ps": 2.0, "percent_of_heat_capacity_that_carries_half_the_heat": 1.4}, "frequency_below_which_heat_is_carried_cm-1": {"50%": 64, "90%": 238}, "percent_of_heat_by_frequency_cm-1": {"0 to 50": 35, "50 to 100": 31, "100 to 150": 11, "150 to 200": 7, "200 to 250": 5, "250 to 300": 3, "300 to 350": 1, "over 350": 5}, "percent_of_heat_by_branch": {"1": 22, "2": 25, "3": 11, "4": 3, "5": 2, "6": 3, "7 to 78": 33}, "modes_that_carry_the_most_heat": [{"branch": 1, "at": "q = (0, 1/7, 1/5)", "equivalent_wavevectors": 4, "frequency_cm-1": 33, "speed_km_per_s": 3.1, "lifetime_ps": 16, "percent_of_heat": 4.2}, {"branch": 1, "at": "q = (1/7, 0, −1/5)", "equivalent_wavevectors": 2, "frequency_cm-1": 28, "speed_km_per_s": 3.3, "lifetime_ps": 19, "percent_of_heat": 4.0}, {"branch": 2, "at": "q = (0, 0, 1/5)", "equivalent_wavevectors": 2, "frequency_cm-1": 24, "speed_km_per_s": 3.1, "lifetime_ps": 22, "percent_of_heat": 3.3}, {"branch": 2, "at": "q = (0, 1/7, 0)", "equivalent_wavevectors": 2, "frequency_cm-1": 26, "speed_km_per_s": 3.5, "lifetime_ps": 15, "percent_of_heat": 2.7}, {"branch": 2, "at": "q = (1/7, 0, −1/5)", "equivalent_wavevectors": 2, "frequency_cm-1": 30, "speed_km_per_s": 2.9, "lifetime_ps": 16, "percent_of_heat": 2.4}, {"branch": 3, "at": "q = (0, 1/7, 0)", "equivalent_wavevectors": 2, "frequency_cm-1": 46, "speed_km_per_s": 6.0, "lifetime_ps": 4.2, "percent_of_heat": 2.1}, {"branch": 2, "at": "q = (1/7, 1/7, 0)", "equivalent_wavevectors": 4, "frequency_cm-1": 45, "speed_km_per_s": 3.5, "lifetime_ps": 4.8, "percent_of_heat": 1.7}, {"branch": 1, "at": "q = (1/7, 1/7, −1/5)", "equivalent_wavevectors": 4, "frequency_cm-1": 36, "speed_km_per_s": 3.2, "lifetime_ps": 5.1, "percent_of_heat": 1.6}], "heat_capacity_weighted_anharmonic_linewidth_percent_of_frequency": 4.0, "cubic_forces_at_classical_thermal_displacements_percent_of_harmonic": 14, "four_phonon_percent_of_heat_carrying_phonons_scattering": 13, "tunnelling_percent_of_conductivity": 30}, "ground_state": {"method": "r²SCAN+U", "program": "dft", "energy_above_hull_meV_per_atom": 0, "magnetic_order": "ferrimagnetic", "kind_of_order_is_decided_in_this_method": false}, "notes_on_the_results": {"notes": ["The direction of the lowest principal value lies 5° from c.", "The conductivity would be 11% higher without four-phonon scattering, and unchanged in the relaxation-time approximation.", "Our own correction for the longest sound waves, which phono3py's mesh samples poorly, gives 9% of the conductivity.", "Tunnelling isn't calculated again for the mean values without four-phonon scattering, with one isotope of each element and in grains, but is held at 0.51 W/(m K).", "By the fitted force constants, the lowest optical mode at Γ is 56 cm⁻¹, with 48% of its kinetic energy on O (21% on O2 and 17% on O4) and 47% on Mn (38% on Mn2); and the lowest mode of the waves that double the cell, at q = (0, 0, 1/2), is 51 cm⁻¹, moving the atoms mostly along b, with 51% of its kinetic energy on Mn (41% on Mn2 and 10% on Mn1), 35% on O (12% on O2 and 10% on O4) and 15% on P.", "At 300 K its phonons are strongly damped. Heat then also shifts their frequencies, which is left out, and can change the value by a third or more.", "A separate calculation of its harmonic spectrum, by frozen waves, found no imaginary mode at its own wavevectors.", "The remaining notes are on the crystal's structure and ground state.", "The magnetic order is undecided, since the lowest states are too close to rank with confidence.", "The gap depends on the order: in r²SCAN+U and on the same k-points, another state, with opposed spins and no net moment, has a gap that is 0.24 eV wider."]}, "run_times": {"this_property": ["Drawing of randomly displaced supercells: 3 s on 4 vCPUs (AMD EPYC).", "r²SCAN+U single point, 74 runs (spin-polarised): from 16 s (78 atoms, 4 k-points) to 88 s (130 atoms, 6 k-points) on 16 vCPUs (AMD EPYC), summing to 41 min.", "PBEsol+U single point (26 atoms, 36 k-points, spin-polarised): 15 s on 4 vCPUs (AMD EPYC).", "PBEsol+U single point (26 atoms, 126 k-points, spin-polarised): 12 s on 16 vCPUs (AMD EPYC).", "PBEsol+U relaxation (26 atoms, 36 k-points, spin-polarised, 6 steps): 12 s on 16 vCPUs (AMD EPYC).", "PBEsol+U single point with band energies, 2 runs (26 atoms, 126 k-points, spin-polarised): 19 s (bands at 21 k-points) and 34 s (bands at 92 k-points) on 16 vCPUs.", "PBEsol+U DFPT permittivity and Born charges with their ground state (26 atoms, 36 k-points, 144-point k-mesh for the field's response in a reduced basis, spin-polarised): 5.8 min on 16 vCPUs (AMD EPYC).", "phono3py and FourPhonon, phonon Boltzmann transport with three-phonon scattering and randomly sampled four-phonon processes, after a fit of force constants to given forces (26 atoms, 245 three-phonon q-points): 7.3 min on 16 vCPUs (AMD EPYC).", "Together these used 15 vCPU-hours."]}}